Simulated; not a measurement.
{"property": "XPS core-level shifts at a defect", "host": "wurtzite AlN", "formula": "AlN", "space_group": "P6_3mc", "defect": "Zr on a site of Al next to a vacancy of N", "symbol": "Zr_Al–v_N(-2)", "charge": -2, "series": ["Core-level shifts of Zr in wurtzite AlN", "Core-level shifts of the host's atoms around a guest on a site of Al next to a vacancy of N in wurtzite AlN"], "method": "Every value is calculated by DFT, and not measured, in the plane-wave PAW program VASP 6.6.1. The cell has 160 sites, on a lattice from r²SCAN in our DFT code, with one mean-value k-point, a cutoff of 410 eV and the PAW files Al_GW, N and Zr_sv. The start is the lowest state of this charge in an earlier search of many sites, shapes and spins, in r²SCAN and HSE06. Its relaxation is in the meta-GGA r²SCAN, as a closed shell. That state's bonds, charges and core levels are used to choose at most three atoms, within 5.5 Å of the defect. On that structure, r²SCAN, the screened hybrid HSE06 and the GGA PBEsol give each one's binding energy as the difference of two total energies (ΔSCF), without and with a whole core hole. Its electron leaves the cell, the valence electrons relax, and the atoms and the other core electrons are held. The hole has no spin, and there is no spin–orbit coupling. Such an energy holds a constant of the PAW file, so only its shift is given, from a reference in the same supercell. Our own code aligns each cell with the perfect one by its far atoms' core levels, and takes out the potential of a charged defect's images, as Kumagai and Oba's point charges (Phys. Rev. B 89, 195205) in the crystal's calculated static permittivity. Bader charges are from critic2, with the smooth valence density summed in the whole density's basins, so they can differ from all-electron ones. The warm-ups start from neutral atoms' density, which in a charged cell draws a harmless warning from VASP's mixer (BRMIX).", "definitions": "A positive shift is to a higher binding energy. It's that between two peaks of one sample, with one Fermi level, in the limit of few defects. A defect that moves the Fermi level also moves all the peaks together, which isn't counted. A charged defect's own potential is counted, with no screening by free carriers or by a nearby defect of the other sign. The initial-state part is from the Kohn–Sham core level in the ground state, and the screening part is the rest, which is negative where the electrons screen the hole better than at the reference. The final state is the one that an SCF with a closed shell reached, and there are no satellites, widths or intensities. Few atoms lie beside a dilute defect, so a shift doesn't show that its peak could be seen. A small v is a vacancy.", "lab_check": "This method missed its lab check, whose mark was a mean miss of 25%. On 36 shifts of a host's atom with one or two known bonds changed, r²SCAN's mean miss was 0.63 eV, or 56% of the measured shifts' mean size (59% in HSE06 and 52% in PBEsol). Of the 34 that were measured at 0.3 eV or more, it gave 33 the right sign and 1 almost no shift, but it gave the smaller shift of Si–H in silicon the wrong sign. All are lines of O, C, Si, Ge or As, so no metal's line was checked, and none was measured at a lone defect in a bulk crystal. They are of the same bond at a surface, at an interface or in a film, where its strain, screening and charge differ. Our shift was too large in 13 of the 14 where our defect was charged (mostly O–H), and too small in 15 of the 22 where it was neutral. On 6 shifts between two forms of a guest, mostly in heavily doped or implanted samples, r²SCAN's mean miss was 2.55 eV (89%), with every sign right. Most of that miss is from two shifts in SiO₂ between forms of opposite charge, which it made about 2.5 times too large.", "known_error": "In our tests in r²SCAN, a cell about twice as large moved 35 shifts at 16 charged defects by a mean 0.02 eV (1.5% of their mean size) and at most 0.08, and 12 shifts at 6 neutral ones by a mean 0.04 eV (6%) and at most 0.15, at a deep defect in silicon. A cutoff of 600 eV with harder PAW files for the light elements moved 20 shifts by a mean 0.01 eV (0.7%). Like atoms' core levels in the perfect cells differ by up to 0.04 eV, and mostly by under 0.01, so a shift of under 0.1 eV means little. Searching 61 defects again, with three times the random moves, found a lower state at 7 of their 183 stable charges (4%).", "notes": ["Any electrons in the empty site are counted in its neighbours' Bader charges, and can be shared out unevenly among like atoms, so only their sum is reliable.", "In our tests on a few gas molecules, the frozen core of this PAW file for Al put two Al 2p shifts a mean 0.15 eV (12%) off all-electron ΔSCF's in PySCF."], "lines": [{"line": "Zr 3d", "atom": "Zr1", "which": "the defect's own Zr", "neighbours_in_r²SCAN": "4 N at 2.16 to 2.89 Å and 3 Al at 2.70 to 2.78 Å", "Bader_charge_in_r²SCAN_e": 1.19, "against": "the line of Zr_Al(+1) in the same crystal", "shift_eV": {"r²SCAN": -4.15, "HSE06": -4.32, "PBEsol": -3.78}, "agreement_between_methods": "The three methods agree on the sign. They span 0.54 eV, or 13% of their mean size.", "parts_in_r²SCAN_eV": {"initial_state": -3.38, "screening": -0.77}, "alignment_and_images_included_in_r²SCAN_eV": -1.26, "reference_sites_in_r²SCAN": [{"neighbours": "5 N at 2.04 to 2.91 Å", "Bader_charge_e": 2.26}]}, {"line": "N 1s", "atom": "N7", "which": "the N whose bonds the defect changes most, or one of several such, which is on or near a site of its own, 2.2 Å from the nearest part of the defect", "neighbours_in_r²SCAN": "3 Al at 1.85 to 1.88 Å and 1 Zr at 2.22 Å", "Bader_charge_in_r²SCAN_e": -2.3, "against": "the line of N in the perfect crystal", "shift_eV": {"r²SCAN": -1.41, "HSE06": -1.4, "PBEsol": -1.3}, "agreement_between_methods": "The three methods agree on the sign. They span 0.11 eV, or 8% of their mean size.", "parts_in_r²SCAN_eV": {"initial_state": -1.14, "screening": -0.27}, "alignment_and_images_included_in_r²SCAN_eV": -0.73, "reference_sites_in_r²SCAN": [{"neighbours": "4 Al at 1.89 to 1.90 Å", "Bader_charge_e": -2.4}]}, {"line": "Al 2p", "atom": "Al2", "which": "the Al whose bonds the defect changes most, or one of several such, which is on or near a site of its own, 1.8 Å from the nearest part of the defect", "neighbours_in_r²SCAN": "3 N at 1.97 to 1.98 Å", "Bader_charge_in_r²SCAN_e": 1.48, "against": "the line of Al in the perfect crystal", "shift_eV": {"r²SCAN": -2.06, "HSE06": -2.01, "PBEsol": -1.9}, "agreement_between_methods": "The three methods agree on the sign. They span 0.16 eV, or 8% of their mean size.", "parts_in_r²SCAN_eV": {"initial_state": -1.47, "screening": -0.59}, "alignment_and_images_included_in_r²SCAN_eV": -0.74, "reference_sites_in_r²SCAN": [{"neighbours": "4 N at 1.89 to 1.90 Å", "Bader_charge_e": 2.4}]}], "structure_in_r²SCAN": {"shape": "One Zr lies on a 4-fold site of Al, with 4 N at 2.16 to 2.89 Å and 3 Al at 2.70 to 2.78 Å. A 4-fold site of N is empty, 1.63 Å from the Zr.", "largest_force_eV_per_Å": 0.02, "triplet_above_the_closed_shell_at_this_structure_and_k_point_eV": 0.78, "nearest_and_most_shifted_atoms": {"columns": "atom, x, y and z (Å from the defect's middle), Bader charge (e), and initial-state shift (eV; Al 2p, N 1s and Zr 3d) from its own site in the perfect crystal, or for one of the defect's own atoms from its reference", "rows": ["Zr1 0.686 0.394 0.199 +1.19 -3.38", "Al2 -2.081 0.516 0.394 +1.48 -1.47", "Al3 -0.597 -2.063 0.393 +1.49 -1.44", "Al4 -0.681 -0.393 -1.987 +1.50 -1.41", "N5 0.845 2.503 -0.258 -2.28 -1.14", "N6 2.600 -0.517 -0.259 -2.28 -1.13", "N7 0.896 0.517 2.408 -2.30 -1.14", "N8 0.924 0.532 -2.674 -2.42 -0.68", "Al9 -0.706 -0.407 2.726 +2.38 -1.09", "Al10 2.457 -0.432 -2.120 +2.39 -0.86", "Al11 0.850 2.341 -2.121 +2.39 -0.86", "N12 -3.738 -0.370 -0.196 -2.40 -0.83", "N13 -2.197 -3.058 -0.196 -2.40 -0.83", "N14 -2.249 0.498 -2.734 -2.42 -1.01", "N15 -0.693 -2.200 -2.734 -2.42 -1.00", "Al16 -0.736 3.226 0.383 +2.39 -0.97", "N17 -2.311 0.548 2.362 -2.43 -1.27", "N18 -0.681 -2.276 2.359 -2.43 -1.26", "N19 -2.307 2.384 -0.186 -2.42 -1.23", "N20 0.917 -3.182 -0.190 -2.42 -1.22"]}, "references": {"Zr_Al(+1)": "One Zr lies on a 4-fold site of Al, with 5 N at 2.04 to 2.91 Å."}, "primitive_cell_Å": ["3.1071 0.0000 0.0000", "-1.5536 2.6908 0.0000", "0.0000 0.0000 4.9789"], "supercell_matrix": [[-4, 0, 0], [1, -2, 2], [2, 5, 0]], "nearest_image_Å": 12.4}, "run_times": ["r²SCAN relaxation in VASP, with core levels and a triplet's single point, 2 runs (159 to 160 atoms): 322 to 414 s each on 16 vCPUs (AMD EPYC, Intel Xeon).", "r²SCAN relaxation of the perfect cell in VASP, with core levels (160 atoms): 205 s on 16 vCPUs (AMD EPYC).", "r²SCAN single point in VASP, and its Bader charges in critic2, 3 runs (159 to 160 atoms): 131 to 254 s each on 16 vCPUs (AMD EPYC).", "r²SCAN single points without a core hole and with each, in VASP, from a semilocal warm-up, 4 runs (159 to 160 atoms): 252 to 759 s each on 16 vCPUs (AMD EPYC).", "HSE06 single point without a core hole, in VASP, from a semilocal warm-up, 3 runs (159 to 160 atoms): 379 to 627 s each on 16 vCPUs (AMD EPYC, Intel Xeon).", "HSE06 single point with a core hole, in VASP, from a semilocal warm-up, 6 runs (159 to 160 atoms): 383 to 584 s each on 16 vCPUs (AMD EPYC, Intel Xeon).", "PBEsol single points without a core hole and with each, in VASP, from a semilocal warm-up, 4 runs (159 to 160 atoms): 89 to 534 s each on 16 vCPUs (AMD EPYC, Intel Xeon).", "PBEsol single point without a core hole, in VASP, from a semilocal warm-up (160 atoms): 59 s on 16 vCPUs (Intel Xeon)."]}